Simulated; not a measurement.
{"formula": "V2GeC", "space_group": "P6_3/mmc", "property": "relaxed structure and ground state", "method": {"name": "vdW-DF3-opt2", "program": "VASP 6.6.1", "in_general": "The crystal is relaxed with density functional theory in VASP, a plane-wave PAW code, using vdW-DF3-opt2, a nonlocal van der Waals functional, with spin. DFT starts from a learned potential's guess (PET-MAD or PET-OMat) where that lies near the starting structure, and from the starting structure too where the guess goes far. A few collinear magnetic orders are tried wherever a moment survives, and the relaxation keeps the starting symmetry unless such an order lowers it. All this is at 0 K, for perfectly ordered crystals, without zero-point energy, spin–orbit coupling or a Hubbard U. VASP gives the energies, forces and stresses, and our own optimiser moves the atoms and the cell, with the stress corrected for the finite cutoff."}, "structure": {"cell": {"a": 2.993, "c": 12.089}, "sites": [["V", "4f", "1/3", "2/3", 0.5883], ["Ge", "2c", "1/3", "2/3", 0.25], ["C", "2a", 0, 0, 0]], "relaxed_in": "vdW-DF3-opt2", "starting_structure": "a calculated one from the Materials Project", "before_relaxation": {"space_group": "P6_3/mmc", "cell": {"a": 3.005, "c": 12.024}, "sites": [["V", "4f", "1/3", "2/3", 0.5892], ["Ge", "2c", "1/3", "2/3", 0.25], ["C", "2a", 0, 0, 0]]}}, "values": {"volume_Å3_per_atom": 11.72, "density_g_per_cm3": 6.6, "formation_energy_eV_per_atom": -0.543, "band_gap_eV": 0.0, "magnetic_order": "none"}, "notes_on_the_results": {"notes": ["Relaxed V₂GeC: space group P6_3/mmc, 8 atoms in the primitive cell, 11.72 Å³ per atom, 6.60 g/cm³", "Neighbours: V has 3 C at 2.03 Å, 3 Ge at 2.61 Å and 9 V (3 at 2.75 and 6 at 2.99 Å). Ge has 6 V at 2.61 Å and 6 Ge at 2.99 Å [distorted anticuboctahedron]. C has 6 V at 2.03 Å [CV₆ octahedron, angles 85 to 95°].", "Formation energy: −0.543 eV per atom, from bcc V (space group Im-3m), Ge (space group Fd-3m) and graphite (space group P6_3/mmc).", "Magnetism: no moments. No lower state came from starting with parallel or opposed spins.", "Band gap (vdW-DF3-opt2): none, so it is a metal. The density of states at the Fermi level, averaged over about 0.1 eV, is 0.67 per eV per atom."]}, "run_times": {"this_calculation": ["VASP, vdW-DF3-opt2 single point, 10 runs (8 atoms): from 41 s (363 k-points, light settings) to 95 s (676 k-points) on 16 vCPUs (AMD EPYC), summing to 9.6 min.", "VASP, vdW-DF3-opt2 single point, 2 runs (16 atoms, 162 k-points, spin-polarised, light settings): 2.8 to 5.3 min each on 32 vCPUs (AMD EPYC).", "The learned potential PET-OMat, finite-difference Hessian to precondition DFT's relaxation, 2 runs (8 atoms): 8 to 10 s each on 4 vCPUs (Intel Xeon).", "VASP, vdW-DF3-opt2 relaxation, 2 runs (8 atoms): 3.8 min (300 k-points, 4 steps) and 3.8 min (676 k-points, 3 steps) on 16 vCPUs (AMD EPYC).", "VASP, vdW-DF3-opt2 single point with band energies (8 atoms, 676 k-points, bands at 124 k-points): 3.4 min on 16 vCPUs (AMD EPYC).", "Together these used 9.8 vCPU-hours."]}}